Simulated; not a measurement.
{"formula": "Sr5Ti5O13", "space_group": "P-1", "property": "electric field gradients and quadrupole couplings", "method": {"name": "r²SCAN+U (U = 1.4 eV on Ti)", "program": "dft", "known_error": "In our tests on 74 crystals, none a known magnet or with a U, 83 quadrupole couplings lay typically 10% from the measured ones, but small ones can be far off, and in four salts with nearly degenerate d orbitals Fe's Mössbauer splittings were mostly 1.6 to 3 times too large."}, "notes": ["The gradients are for atoms at rest. Vzz is the tensor's principal value of largest size. A coupling is the size of eQVzz/h, for the isotope's tabulated quadrupole moment Q (Stone, IAEA, INDC(NDS)-0833, 2021). A site's number counts its element's sites in the structure's order.", "The gradients are those of the magnetic state, whose order, uneven filling of the orbitals or slight distortion can give a site a gradient or an asymmetry that the structure's symmetry forbids. Where it makes a site's atoms differ, the largest is given. An NQR line leaves out the hyperfine field of that order, which would split it.", "The remaining notes are on the crystal's structure and ground state.", "r²SCAN+U can choose the wrong magnetic order, or give one to a crystal that really has none.", "A U can give moments to a compound with one d electron that really has none, as it does the metal SrVO₃, and VO₂, whose ions really pair."], "caution": "Some of these results are doubtful; see the notes after them.", "structure": {"cell": {"a": 5.581, "b": 6.809, "c": 8.735, "alpha": 76.15, "beta": 71.01, "gamma": 90.85}, "sites": [["Sr", "1a", 0, 0, 0], ["Sr", "2i", 0.2012, 0.8026, 0.6022], ["Sr", "2i", 0.4007, 0.5832, 0.1992], ["Ti", "1c", 0, 0.5, 0], ["Ti", "2i", 0.207, 0.2916, 0.6072], ["Ti", "2i", 0.3953, 0.0988, 0.1952], ["O", "1h", 0.5, 0.5, 0.5], ["O", "2i", 0.0959, 0.4356, 0.7808], ["O", "2i", 0.1243, 0.8724, 0.2913], ["O", "2i", 0.1952, 0.289, 0.0804], ["O", "2i", 0.2679, 0.2133, 0.4014], ["O", "2i", 0.3035, 0.7034, 0.9163], ["O", "2i", 0.38, 0.0973, 0.7026]], "relaxed_in": "r²SCAN+U (U = 1.4 eV on Ti)", "starting_structure": "a calculated one from the Materials Project"}, "values": {"sites": {"Sr1": {"Vzz_1e21_V_per_m2": -5.64, "asymmetry": 0.45, "isotope": "87Sr", "quadrupole_coupling_size_MHz": 41.6, "highest_NQR_line_MHz": 6.82}, "Sr2": {"Vzz_1e21_V_per_m2": -2.61, "asymmetry": 0.91, "isotope": "87Sr", "quadrupole_coupling_size_MHz": 19.3, "highest_NQR_line_MHz": 2.99}, "Sr3": {"Vzz_1e21_V_per_m2": 2.36, "asymmetry": 0.8, "isotope": "87Sr", "quadrupole_coupling_size_MHz": 17.4, "highest_NQR_line_MHz": 2.74}, "Ti1": {"Vzz_1e21_V_per_m2": -2.57, "asymmetry": 0.96, "Vzz_axis": "towards a neighbouring O", "isotope": "49Ti", "quadrupole_coupling_size_MHz": 15.3, "highest_NQR_line_MHz": 2.96}, "Ti2": {"Vzz_1e21_V_per_m2": 4.54, "asymmetry": 0.8, "Vzz_axis": "towards a neighbouring O", "isotope": "49Ti", "quadrupole_coupling_size_MHz": 27.1, "highest_NQR_line_MHz": 5.41}, "Ti3": {"Vzz_1e21_V_per_m2": -3.62, "asymmetry": 0.7, "Vzz_axis": "at 72° to its shortest bond (to O)", "isotope": "49Ti", "quadrupole_coupling_size_MHz": 21.6, "highest_NQR_line_MHz": 4.39}, "O1": {"Vzz_1e21_V_per_m2": -3.16, "asymmetry": 0.77, "isotope": "17O", "quadrupole_coupling_size_MHz": 1.96, "highest_NQR_line_MHz": 0.538}, "O2": {"Vzz_1e21_V_per_m2": 2.27, "asymmetry": 0.66, "isotope": "17O", "quadrupole_coupling_size_MHz": 1.41, "highest_NQR_line_MHz": 0.394}, "O3": {"Vzz_1e21_V_per_m2": 1.44, "asymmetry": 0.47, "isotope": "17O", "quadrupole_coupling_size_MHz": 0.889, "highest_NQR_line_MHz": 0.256}, "O4": {"Vzz_1e21_V_per_m2": 1.34, "asymmetry": 0.7, "isotope": "17O", "quadrupole_coupling_size_MHz": 0.83, "highest_NQR_line_MHz": 0.231}, "O5": {"Vzz_1e21_V_per_m2": 2.34, "asymmetry": 0.14, "isotope": "17O", "quadrupole_coupling_size_MHz": 1.45, "highest_NQR_line_MHz": 0.433}, "O6": {"Vzz_1e21_V_per_m2": 1.52, "asymmetry": 0.92, "isotope": "17O", "quadrupole_coupling_size_MHz": 0.944, "highest_NQR_line_MHz": 0.253}, "O7": {"Vzz_1e21_V_per_m2": -1.41, "asymmetry": 0.94, "isotope": "17O", "quadrupole_coupling_size_MHz": 0.875, "highest_NQR_line_MHz": 0.234}}}, "ground_state": {"method": "r²SCAN+U", "program": "dft", "energy_above_hull_meV_per_atom": 62, "magnetic_order": "antiferromagnetic"}, "notes_on_the_results": {"notes": ["Where the asymmetry is near 1, Vzz's sign and axis say little.", "The remaining notes are on the crystal's structure and ground state.", "The lowest calculated mixture of competing phases rests on the fitted energy of Ti, with which that metal's compounds are usually off by 0.1 eV for each of its atoms, and seldom by over 0.3. Alloys and other metal-rich compounds of Ti are left out in r²SCAN+U, and one of them might lower the mixture.", "The electrons with a U may settle in several states, and this is the lowest that a search found in this cell."]}, "run_times": {"this_property": ["r²SCAN+U single point with electric field gradients (46 atoms, 72 k-points, spin-polarised): 64 s on 16 vCPUs (AMD EPYC)."]}}